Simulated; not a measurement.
{"formula": "Ti8FeNi3", "space_group": "P4/mmm", "property": "Mössbauer parameters", "of": {"nucleus": "57Fe"}, "method": {"name": "r²SCAN", "program": "dft", "known_error": "In our tests its isomer shifts missed 37 measured ones by 0.07 mm/s on average, and its splittings were typically a quarter off, but far more in FeSi, FeP and FeSe and where d orbitals are nearly degenerate."}, "notes": ["The parameters are for atoms at rest. Velocities are for the γ ray of 14.41 keV. The splitting has the sign of eQVzz, for the excited level's tabulated quadrupole moment Q of +160 mb (Stone, IAEA, INDC(NDS)-0833, 2021).", "The isomer shift is against α-iron, at room temperature, from the density at the nucleus by a straight line that is fitted to the measured shifts of 37 sites.", "The remaining notes are on the crystal's structure and ground state.", "r²SCAN puts the magnetic metals Cr, Fe and Co too low in energy beside many of their compounds, so one that has been made can seem unstable, most of all where that element is among its competing phases."], "structure": {"cell": {"a": 2.983, "c": 19.328}, "sites": [["Ti", "2g", 0, 0, 0.1698], ["Ti", "2g", 0, 0, 0.3275], ["Ti", "2h", 0.5, 0.5, 0.0753], ["Ti", "2h", 0.5, 0.5, 0.421], ["Fe", "1a", 0, 0, 0], ["Ni", "1b", 0, 0, 0.5], ["Ni", "2h", 0.5, 0.5, 0.2487]], "relaxed_in": "r²SCAN", "starting_structure": "a guess, made by putting other elements into another crystal's structure, and relaxing or resizing it with learned potentials"}, "values": {"sites": {"Fe": {"isomer_shift_mm_per_s": -0.25, "quadrupole_splitting_mm_per_s": -0.08, "Vzz_1e21_V_per_m2": -0.51, "asymmetry": 0, "Vzz_axis": "along c"}}}, "ground_state": {"method": "r²SCAN", "program": "dft", "energy_above_hull_meV_per_atom": 19, "magnetic_order": "none"}, "notes_on_the_results": {"notes": ["By Löwdin's projections, Fe's d orbitals hold 7.01 electrons, and dxy + dx²−y² − (dxz + dyz)/2 − dz² is 0.00, with z along the axis of Vzz. These counts move charge from anions to cations, so they compare only between sites with like neighbours, and to about 0.03 electron. A positive imbalance makes Vzz more positive, but uneven p orbitals, which aren't counted, often outweigh it."]}, "run_times": {"this_property": ["r²SCAN single point with electric field gradients (12 atoms, 1,156 k-points): 19 s on 16 vCPUs (AMD EPYC).", "r²SCAN single point with electric field gradients (12 atoms, 576 k-points): 32 s on 4 vCPUs (Intel Xeon).", "r²SCAN single point (12 atoms, 576 k-points): 57 s on 4 vCPUs (Intel Xeon).", "Together these used 11 vCPU-minutes."]}}